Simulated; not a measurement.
{"formula": "Mg3ZnO4", "space_group": "P-43m", "property": "point defect", "of": {"defect": "interstitial Mg"}, "method": {"name": "HSE06 supercell at one k-point, with the atoms held where r²SCAN left them after a search in PBEsol, and corrected for its size", "program": "VASP 6.6.1, with our DFT code for the band gap and the permittivities, and pydefect 0.10.1 for the correction"}, "notes": ["Charges from +2 to 0 were calculated, in a supercell of 72 atoms whose images lie 10.2 Å apart. There, at one mean-value k-point, away from Γ, VASP relaxed six defect structures with PBEsol, and then, with r²SCAN, the best at each charge that the defect held. A relaxation stops, often at its first step in the second functional, once it is predicted to gain under 4 meV more in the first or 8 meV in the second, and that gain is counted. One that runs out of steps may have up to 50 meV left. The size correction (after Kumagai and Oba) uses a static permittivity of 6.3.", "Only its likeliest places were calculated, so a lower one may have been missed. Only the nearest neighbours are listed, so longer bonds may be left out.", "The remaining notes are on the crystal's structure and ground state.", "The gap in r²SCAN is typically 20 to 30% too narrow, by our tests."], "caution": "Some of these results are doubtful; see the notes after them.", "structure": {"cell": {"a": 4.557}, "sites": [["Mg", "3c", 0, 0.5, 0.5], ["Zn", "1a", 0, 0, 0], ["O", "4e", 0.2518, 0.2518, 0.2518]], "relaxed_in": "r²SCAN", "starting_structure": "a calculated one from the Alexandria database"}, "values": {"host_band_gap_eV": 4.45, "stable_charges": null, "transition_levels": [{"charges": "+2/+1", "above_valence_band_eV": null, "below_conduction_band_eV": null}, {"charges": "+1/0", "above_valence_band_eV": null, "below_conduction_band_eV": null}]}, "ground_state": {"method": "r²SCAN", "program": "our DFT code", "energy_above_hull_meV_per_atom": 107, "magnetic_order": "none"}, "notes_on_the_results": {"notes": ["VASP then ran HSE06 on two of the defect's structures and on the perfect cell, with the atoms held. Those are the states that were stable in r²SCAN or might become so, and the hybrid hasn't tested any other charge. The valence-band top is the perfect cell's highest level, moved by r²SCAN's step from its k-point to the true top, and the gap of 4.5 eV is HSE06's by our DFT code.", "As the Fermi level rises through the gap, the defect's charge seems to go from +2 to +1, then 0. (+2/+1) isn't settled: at a charge of +1, the study in r²SCAN, with self-interaction taken out, traps its electron, and the hybrid binds it less than that study does, and by under 0.6 eV if at all, on a structure from that study. (+1/0) isn't settled: at a charge of +1, the study in r²SCAN, with self-interaction taken out, traps its electron, and the hybrid binds it less than that study does, and by under 0.6 eV if at all, on a structure from that study. It isn't known whether the defect can turn negative.", "Counting from the valence-band top, the study from r²SCAN's energies, in the same gap, has (+2/+1) at 3.33 eV; (+1/0) not settled. That study's energy at a charge of +1 isn't plain r²SCAN's, whose self-interaction tends to spread a carrier. The trapped electron's energy is taken from its orbital, as calculated in the same structure without that carrier. Not all of that study's levels are settled.", "At a charge of +2, it has 4 O at 1.90 Å.", "With self-interaction taken out, the study in r²SCAN traps an electron 1.12 eV from the conduction-band bottom, at a charge of +1. Methods can differ by half an eV or more on such a carrier, even on one structure.", "These further numbers aren't settled. A state at a charge of +1 isn't counted, since a carrier is bound less than in r²SCAN with its self-interaction taken out. If it is counted, then by HSE06's own states, at +2 and +1, (+2/+1) lies 0.40 eV below the conduction-band bottom.", "HSE06 often makes so wide a gap too narrow, by a few tenths of an eV or, in the widest, by over 2 eV, so levels may lie further from one edge or both than is given, and one just inside the true gap may be missed.", "The remaining notes are on the crystal's structure and ground state.", "Another structure of this formula, one from the Materials Project in space group Pm-3m, lies 85 meV per atom below the crystal."], "on_the_method": {"known_error": "This sort of defect wasn't checked systematically, but donors' levels deeper than 0.1 eV were 0.3 eV from measured ones on average, and anion vacancies' 0.5 eV."}}, "run_times": {"this_property": ["Our DFT code, r²SCAN single point (8 atoms, 5×5×5 k-mesh): 5 s on 4 vCPUs (AMD EPYC).", "Our DFT code, HSE06 single point with band energies (8 atoms, 54 k-points, bands at 1 k-point): 9 s on 16 vCPUs (AMD EPYC).", "Our DFT code, r²SCAN single point with band energies (8 atoms, 256 k-points, bands at 4 k-points): 7 s on 4 vCPUs (AMD EPYC).", "Our DFT code, r²SCAN DFPT Γ-point phonons, permittivity and Born charges with their ground state (8 atoms, 5×5×5 k-mesh, further k-points of its own for the field's response): 24 s on 4 vCPUs (AMD EPYC).", "pydefect, finite-size charge corrections, 11 runs: 2 to 4 s each on 4 vCPUs (AMD EPYC), summing to 31 s.", "Its runs, timed or not, include those on the perfect crystal, and the semilocal search for the defect's structures."]}}